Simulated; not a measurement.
{"molecule": "GaF2Cl", "what": "The cross section and rate for the ionisation of chlorodifluorogallium by electrons, with its polarisability, in the gas", "formula": "ClF2Ga", "about": "Each species is calculated as one molecule in vacuum, in its lowest form found. Molecules are chosen to fill series, and some have never been made.", "series": ["The ions of MF2Cl, in the gas", "The ions of GaClX2, in the gas", "The ions of GaF2X, in the gas", "The ions of GaFₙCl, in the gas", "The ions of GaF₃₋ₙClₙ, in the gas"], "method": {"structure": "The lowest form found of the neutral, a singlet, from starts that the learned potential OrbMol-v2 proposed. It was relaxed in ωB97X-D3(BJ), in PySCF.", "cross_section": "The binary-encounter-Bethe (BEB) model of Kim and Rudd (Phys. Rev. A 50, 3954), a formula with no fitted constant, on the binding and kinetic energies of Hartree–Fock orbitals from PySCF 2.15.1. Those are in def2-TZVP. The level with the largest share (94%) of the orbital that ωB97X-D3(BJ)'s ion lacks is moved to ωB97M-V's vertical ionisation energy, as is any that lies above that, and the others keep Hartree–Fock's energies, which are often too deep. The rates depend strongly on those levels, so they're rougher than the peak. It's the total over all the ions that a collision gives, but leaves out excitation followed by autoionisation. Orbitals of like energies are listed together. Atoms beyond Ne have that basis uncontracted, and SBKJC core potentials, after Huo and Kim (Chem. Phys. Lett. 319, 576). Ionisation from those cores is left out.", "on_G₀W₀'s_levels": "The same sum, on ωB97X-D3(BJ)'s orbitals in that basis, with their binding energies from PySCF's G₀W₀ (density-fitted, by analytic continuation), and with no level moved. Each estimates a band of the photoelectron spectrum, without spin–orbit coupling, though beyond about 20 eV a real band often breaks up into satellites. Levels that DFT puts deeper than 40 eV only keep DFT's energies, and are marked so. A level's make-up is Löwdin's, in the free atoms' orbitals.", "dipole_and_polarisability": "ωB97M-V without its VV10 term, in PySCF, with all electrons in x2c-TZVPPall and diffuse functions. The polarisability is the electronic part alone, from the dipole in small static fields."}, "checks_against_measurements": ["On 13 measured peak cross sections of main-group molecules (etchants, CO2 and halides of Si, Ga, Ge and Sn), BEB on Hartree–Fock's levels is off by a mean of 1.54 Å² (20.6%), and it misses the limits that were set beforehand (20% in values, 50% in their differences, and 85% of those with the right sign). Its mean signed error is -9.8%, and its largest is 3.71 Å². Its differences between related molecules are 38% off, and 10 of the 11 that are clearly not zero have the right sign. On those 13, BEB on G₀W₀'s levels is off by 22.7%, and misses the limits too. On 7 more (alcohols, oxides of nitrogen and C2H2), which are too few to judge, the two are off by 12.5% and 20.6%, or 16.1% and 19.5% with a rough value for SiMe4.", "The rates, and the cross sections away from the peak, aren't checked.", "On 240 measured photoelectron bands up to 20 eV, of 50 small closed-shell molecules with no metal (matched in order), G₀W₀ is off by a mean of 0.24 eV (1.6%) and at most 1.0 eV, which passes the limit of 3% that was set beforehand. On 58 measured first bands of closed shells, many with heavy atoms, G₀W₀ is off by a mean of 0.15 eV (1.3%) and at most 0.5 eV, which passes the limit of 3% that was set beforehand. Radicals' aren't checked.", "On 16 measured polarisabilities (of hydrides, halides, three metallocenes and OsO4), ωB97M-V is off by a mean of 0.31 Å³ (3.6%), which passes the limit of 6% that was set beforehand, as do its trends. It had no case like this one, so this counts as unchecked."], "vertical_ionisation_energy_eV": {"ωB97M-V": 12.87, "PBE0-D3(BJ)": 12.76, "r²SCAN-D4": 12.55, "B2GP-PLYP-D3(BJ)": 12.84, "CCSD(T)": 12.91}, "Hartree–Fock_orbitals_[binding_eV,kinetic_eV,electrons]": [[13.6, 26.5, 2, "moved to the ionisation energy"], [13.7, 24.6, 2], [15.2, 42.9, 2], [17.0, 88.3, 4], [17.7, 79.7, 6], [19.4, 70.4, 2], [30.1, 33.7, 2], [34.5, 345.0, 10], [42.4, 108.7, 4], [125.7, 166.6, 6], [181.6, 88.5, 2], [715.0, 1013.4, 4]], "BEB_cross_section_Å²": {"15 eV": 0.261, "20 eV": 1.42, "30 eV": 3.64, "50 eV": 5.87, "70 eV": 6.7, "100 eV": 6.98, "200 eV": 6.19, "500 eV": 4.09, "1000 eV": 2.63}, "its_peak": {"eV": 100, "Å²": 6.98}, "BEB_rate_coefficient_for_Maxwellian_electrons_m³_per_s": {"kT = 2 eV": {"value": 3.9e-17, "with_the_methods'_highest_and_lowest_ionisation_energies": [3.9e-17, 4.4e-17]}, "kT = 3 eV": {"value": 5.2e-16, "with_the_methods'_highest_and_lowest_ionisation_energies": [5.2e-16, 5.6e-16]}, "kT = 5 eV": {"value": 5e-15, "with_the_methods'_highest_and_lowest_ionisation_energies": [5e-15, 5.2e-15]}, "kT = 10 eV": {"value": 3.5e-14, "with_the_methods'_highest_and_lowest_ionisation_energies": [3.5e-14, 3.5e-14]}}, "on_G₀W₀'s_levels": {"G₀W₀_levels_[binding_eV,kinetic_eV,electrons,make-up]": [[13.0, 28.7, 4, "93% Cl 3p"], [14.3, 69.1, 2, "51% F 2p, 44% Cl 3p"], [15.0, 90.7, 4, "98% F 2p"], [15.5, 77.9, 2, "88% F 2p"], [15.7, 62.6, 2, "66% F 2p, 24% Cl 3p"], [16.0, 83.7, 2, "89% F 2p"], [17.8, 63.8, 2, "60% F 2p, 20% Ga 4s"], [26.0, 118.6, 2, "60% Cl 3s, 28% Ga 3d"], [28.9, 253.2, 2, "73% Ga 3d, 22% Cl 3s"], [28.9, 347.7, 8, "97% Ga 3d"], [36.5, 108.7, 4, "87% F 2s"], [107.5, 165.4, 6, "100% Ga 3p", "DFT's"], [158.3, 87.8, 2, "100% Ga 3s", "DFT's"], [673.5, 1012.9, 4, "100% F 1s", "DFT's"]], "BEB_cross_section_Å²": {"15 eV": 0.317, "20 eV": 1.84, "30 eV": 4.25, "50 eV": 6.68, "70 eV": 7.56, "100 eV": 7.84, "200 eV": 6.98, "500 eV": 4.62, "1000 eV": 2.98}, "its_peak": {"eV": 98, "Å²": 7.84}, "BEB_rate_coefficient_for_Maxwellian_electrons_m³_per_s": {"kT = 2 eV": 5e-17, "kT = 3 eV": 6.7e-16, "kT = 5 eV": 6.2e-15, "kT = 10 eV": 4.1e-14}, "agreement": "Its first level, at 12.98 eV, is 1% above ωB97M-V's vertical ionisation energy without its spin–orbit shift. Its peak is 12% above that on Hartree–Fock's levels, and its rate at kT = 3 eV is 27% above theirs."}, "in_ωB97M-V": {"dipole_moment_D": 1.11, "mean_polarisability_Å³": 5.74}, "atoms_in_ωB97X-D3(BJ)_Å": "Ga 0.000 0.000 0.000; F 0.469 -1.014 -1.325; F -0.003 1.707 -0.295; Cl -0.524 -0.796 1.864", "run_times": ["ωB97X-D3(BJ) relaxations of a neutral species, with its vibrations, and its single points in four functionals and with spin–orbit coupling, and its ions at that structure, its Hartree–Fock orbitals and its dipole in small fields, in PySCF (4 atoms): 226 s on 4 vCPUs (AMD EPYC).", "ωB97X-D3(BJ) single points of a neutral and its cation, with the neutral's Hartree–Fock orbitals and G0W0 levels, in PySCF (4 atoms): 39 s on 4 vCPUs (AMD EPYC)."]}